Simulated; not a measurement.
{"material": "amorphous Hf₆₂Al₃₈ oxide", "nominal_atomic_percent": {"Al": 13.52, "Hf": 22.06, "O": 64.41}, "how_its_cells_were_made": "The learned potential PET-MAD-S 1.6 cooled 6 melts of about 103 atoms (starting temperature 3900 to 4400 K) at 87 to 97 K/ps, with its pressure corrected to DFT's, to 45% of their starting temperature, and then to 300 K in a few ps. VASP, in r²SCAN+rVV10 without spin, then relaxed each glass's atoms and volume at 0 K. Springs kept the hot anions from pairing. So fast a quench leaves more disorder than a real glass has, and the composition may really crystallise or unmix.", "cell": "Number 1 of 6. One cell's values scatter about the glass's.", "atoms_in_the_cell": {"Al": 14, "Hf": 22, "O": 65}, "structure": {"method": "A learned potential's quench, last relaxed in r²SCAN+rVV10 by our DFT code.", "cubic_cell_side_angstrom": 10.646, "positions_angstrom": {"Al": [[4.13, 1.52, 3.58], [2.46, 0.3, 0.89], [3.68, 4.09, 4.4], [3.05, 3.52, 10.49], [9.68, 1.79, 6.81], [9.41, 6.92, 5.04], [8.06, 2.28, 1.24], [6.94, 10.57, 2.75], [5.82, 3.62, 2.19], [5.32, 2.8, 6.76], [0.05, 1.1, 3.88], [6.13, 3.16, 9.74], [9.01, 4.96, 0.0], [8.97, 9.7, 4.77]], "Hf": [[5.78, 6.04, 5.73], [5.44, 6.17, 10.47], [8.2, 5.43, 2.9], [2.68, 9.45, 3.78], [7.66, 8.07, 7.63], [4.1, 0.59, 9.02], [3.26, 8.0, 7.7], [7.99, 0.56, 8.87], [8.31, 4.42, 7.9], [0.28, 7.28, 2.15], [2.37, 1.25, 6.2], [0.58, 10.03, 8.88], [0.41, 3.57, 1.8], [0.02, 4.24, 5.38], [5.12, 7.03, 2.75], [8.02, 8.1, 0.29], [0.8, 5.43, 8.9], [2.27, 6.56, 5.35], [7.63, 2.08, 4.57], [9.82, 10.56, 1.39], [2.71, 7.94, 0.2], [5.66, 10.04, 5.9]], "O": [[10.34, 4.47, 7.41], [2.65, 8.58, 5.79], [5.84, 1.15, 3.28], [9.96, 8.64, 0.88], [4.08, 7.23, 9.41], [8.68, 6.35, 1.06], [6.05, 1.31, 9.28], [8.88, 5.26, 4.78], [8.67, 3.13, 5.97], [2.02, 4.57, 4.94], [6.26, 3.64, 7.96], [4.33, 3.27, 2.94], [4.58, 8.76, 3.48], [3.52, 9.88, 10.46], [2.24, 4.21, 9.14], [7.47, 6.03, 6.92], [4.74, 4.18, 10.26], [3.96, 0.11, 5.04], [9.85, 0.28, 7.77], [6.2, 7.68, 1.1], [0.29, 6.34, 5.49], [4.09, 6.5, 6.63], [0.67, 2.32, 6.35], [3.14, 0.52, 2.52], [1.39, 0.25, 4.7], [7.11, 3.65, 3.48], [6.84, 7.28, 9.34], [10.43, 2.9, 3.86], [1.78, 6.52, 7.47], [6.69, 6.53, 3.97], [8.63, 2.32, 8.24], [9.29, 0.8, 5.24], [10.02, 10.02, 3.36], [7.53, 4.33, 9.87], [2.09, 0.27, 8.03], [7.68, 9.78, 1.4], [0.81, 0.15, 10.63], [9.3, 5.94, 9.1], [3.26, 2.42, 4.87], [6.13, 8.08, 6.26], [1.92, 9.12, 1.73], [6.39, 2.59, 0.87], [2.24, 3.8, 1.37], [9.04, 8.38, 5.99], [4.5, 9.73, 7.65], [8.77, 1.16, 0.08], [1.69, 8.42, 9.04], [3.88, 6.62, 1.19], [6.16, 5.28, 1.72], [8.8, 3.82, 1.54], [7.26, 9.94, 4.38], [7.15, 10.07, 7.39], [4.07, 5.9, 4.13], [0.43, 1.4, 2.09], [1.71, 7.56, 3.6], [8.69, 9.19, 9.25], [8.29, 1.25, 2.68], [10.57, 4.17, 10.51], [3.95, 1.96, 7.47], [6.26, 1.51, 5.94], [10.59, 5.35, 2.66], [3.17, 1.72, 10.48], [5.11, 4.1, 5.59], [1.15, 6.69, 0.34], [9.22, 7.45, 3.38]]}}, "density": {"method": "The volume that VASP's r²SCAN+rVV10 gave after the learned potential's quench.", "known_error": "It was 4% from the measured density (root mean square) in 45 oxide glasses and dense films.", "g_per_cm3": 7.36}, "thermal_conductivity": {"method": "Calculated by the harmonic theory of Allen and Feldman, in r²SCAN+rVV10 without spin, by our plane-wave PAW DFT code. That relaxed the cell's atoms again at its volume, to 0.003 eV/Å, and found its force constants by perturbation theory, at 500 eV and Γ. They were interpolated to 4×4×4 wavevectors, with the long-ranged forces of the Born charges. A mode's diffusivity sums its couplings to the others by the heat flux, and we gave that sum's delta function a Gaussian's standard deviation of 1.3 meV, which is four spacings of the lower half of the modes. The modes have Bose–Einstein statistics, and the structure is frozen at every temperature. Anharmonicity, the long free paths of sound waves, any electrons' heat and a film's interfaces are left out.", "known_error": "It usually reads low, and it failed its check on films. For about 55 bulk oxide glasses at room temperature, it gave a median 0.8 of the measured value, and 0.65 to 1.1 for eight in ten. About a quarter of those were measured as diffusivities, which we multiplied by our own heat capacities. For 19 oxide and nitride films the median was 0.8 too, but that range was 0.5 to 1.6, and it predicted the changes between one laboratory's films no better than assuming none. In–Zn and In–Ga–Zn oxides read 0.45 to 0.75, and no oxide of Hf or Zr could be checked. Other temperatures are nearly unchecked, and the cold values can be much lower still, as Si₃N₄'s was at 100 K.", "at_300_k_w_per_m_k": 0.84, "along_x_y_and_z_at_300_k_w_per_m_k": [0.764, 0.867, 0.887], "by_temperature_w_per_m_k": {"100 K": 0.36, "150 K": 0.527, "200 K": 0.661, "250 K": 0.764, "300 K": 0.84, "400 K": 0.937, "500 K": 0.993, "600 K": 1.03}}, "dielectric_response": {"method": "Perturbation theory in r²SCAN+rVV10 by our DFT code, on a shifted 2×2×2 mesh, with the ions' part from the harmonic modes at Γ. One soft mode can dominate that part in a cell.", "known_error": "These weren't themselves checked against measurements. In 356 oxide cells both constants were a median 2% above those of a method in VASP, whose static constant erred by about 25% against measured oxides. That one was 1.6 to 1.8 times too high for five of nine films with much La or Zr, and only 0.4 to 0.6 of the four highest measured constants, those of Nb₂O₅, SrTa₂O₆, LaLuO₃ and a bismuth borate.", "electronic_dielectric_constant": 3.8, "static_dielectric_constant": 15.2, "mean_born_charges_e": {"Al": 2.94, "Hf": 4.86, "O": -2.28}}, "run_times": ["r²SCAN+rVV10 relaxation, perturbation theory with a field and Allen–Feldman sums in our DFT code (101 atoms): 683 s on 16 vCPUs (AMD EPYC)."]}